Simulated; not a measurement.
{"formula": "NaCaB5O6(OH)6·5H2O", "space_group": "P-1", "property": "the elastic constants, and the bulk, shear and Young's moduli", "method": {"name": "small strains, starting from the crystal as relaxed in optB88-vdW", "program": "VASP 6.6.1", "run_in": "optB88-vdW", "as_run": ["VASP strained the relaxed crystal, in optB88-vdW."], "in_general": "The cell is strained slightly along each independent direction, its atoms are relaxed, and the elastic constants are read from the stresses, in the ground state's own method and magnetic order. The moduli are Hill's means for a dense polycrystal at 0 K. They say how a perfect crystal gives at first, and nothing of when it yields or breaks. Our DFT code, VASP or ABINIT gives the forces and stresses, and our own scripts fit the constants to them. Outside our DFT code they also relax the atoms, and they correct VASP's stress for its cutoff."}, "notes": ["VASP strained the relaxed crystal, in optB88-vdW."], "structure": {"cell": {"a": 6.608, "b": 8.712, "c": 12.784, "alpha": 105.34, "beta": 90.54, "gamma": 108.25}, "sites": [["Na", "2i", 0.2469, 0.4766, 0.0004], ["Ca", "2i", 0.2993, 0.1433, 0.526], ["H", "2i", 0.0328, 0.7873, 0.5548], ["H", "2i", 0.0928, 0.5851, 0.8415], ["H", "2i", 0.0656, 0.0846, 0.708], ["H", "2i", 0.0938, 0.099, 0.9193], ["H", "2i", 0.1269, 0.1466, 0.108], ["H", "2i", 0.1181, 0.4029, 0.3273], ["H", "2i", 0.132, 0.8245, 0.8178], ["H", "2i", 0.1782, 0.4345, 0.631], ["H", "2i", 0.2971, 0.0756, 0.7296], ["H", "2i", 0.3346, 0.1864, 0.9716], ["H", "2i", 0.291, 0.5817, 0.4907], ["H", "2i", 0.324, 0.8051, 0.091], ["H", "2i", 0.3307, 0.8018, 0.9641], ["H", "2i", 0.4257, 0.5351, 0.6447], ["H", "2i", 0.3935, 0.3604, 0.802], ["H", "2i", 0.4911, 0.4448, 0.1803], ["B", "2i", 0.104, 0.6473, 0.2278], ["B", "2i", 0.2229, 0.7634, 0.4284], ["B", "2i", 0.2097, 0.1884, 0.2753], ["B", "2i", 0.3335, 0.9472, 0.2995], ["B", "2i", 0.4276, 0.8244, 0.7698], ["O", "2i", 0.0022, 0.4851, 0.8627], ["O", "2i", 0.0626, 0.1105, 0.1711], ["O", "2i", 0.0755, 0.8409, 0.4953], ["O", "2i", 0.0947, 0.624, 0.3305], ["O", "2i", 0.1417, 0.3134, 0.3534], ["O", "2i", 0.1862, 0.19, 0.9808], ["O", "2i", 0.2122, 0.7967, 0.2089], ["O", "2i", 0.2076, 0.0613, 0.3309], ["O", "2i", 0.2202, 0.149, 0.7114], ["O", "2i", 0.2425, 0.7639, 0.8176], ["O", "2i", 0.3139, 0.4349, 0.5991], ["O", "2i", 0.3439, 0.701, 0.4941], ["O", "2i", 0.3827, 0.8967, 0.3943], ["O", "2i", 0.3948, 0.7755, 0.0238], ["O", "2i", 0.4316, 0.2654, 0.2436], ["O", "2i", 0.4643, 0.9704, 0.7419], ["O", "2i", 0.4841, 0.4646, 0.8555]], "relaxed_in": "optB88-vdW", "starting_structure": "a measured one from the Crystallography Open Database"}, "values": {"bulk_modulus_in_GPa": 42, "shear_modulus_in_GPa": 20, "Young's_modulus_in_GPa": 51}, "notes_on_the_results": {"notes": ["Elastic constants in GPa (atoms relaxed under strains of about 1%, x along a and y in the plane of a and b): C₁₁ = 83.9, C₁₂ = 20.7, C₁₃ = 23.2, C₂₂ = 90.8, C₂₃ = 27.8, C₃₃ = 68.9, C₄₄ = 19.5, C₅₅ = 15.0, C₆₆ = 14.0, C₁₄ = 1.0, C₁₅ = 0.1, C₁₆ = 4.0, C₂₄ = −6.4, C₂₅ = 1.0, C₂₆ = 6.1, C₃₄ = −1.5, C₃₅ = −0.4, C₃₆ = 3.0, C₄₅ = 4.2, C₄₆ = 0.9, C₅₆ = −0.4.", "A polycrystal, by Hill's mean: bulk modulus 42.0 GPa, shear modulus 19.6 GPa, Young's modulus 50.9 GPa, Poisson's ratio 0.30."]}, "run_times": {"this_calculation": ["The learned potential PET-OMat, finite-difference Hessian to precondition DFT's relaxation, 13 runs (80 atoms): 68 to 96 s each on 4 vCPUs (AMD EPYC), summing to 20 min.", "VASP, optB88-vdW relaxation in a fixed cell for the elastic constants, 13 runs (80 atoms, 30 k-points): from 17 min (2 steps) to 65 min (11 steps) on 32 vCPUs, summing to 9.5 h.", "Together these used 306 vCPU-hours."]}}